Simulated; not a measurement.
{"formula": "CaAu2F12", "space_group": "P-4m2", "property": "electric field gradients and quadrupole couplings", "method": {"name": "r²SCAN+rVV10", "program": "dft", "known_error": "These runs use's own PAW data, which differ from the ground state's."}, "notes": ["The gradients are for atoms at rest. Vzz is the tensor's principal value of largest size. A coupling is the size of eQVzz/h, for the isotope's tabulated quadrupole moment Q (Stone, IAEA, INDC(NDS)-0833, 2021). A site's number counts its element's sites in the structure's order.", "Spin–orbit coupling is left out, which can move the gradients at and beside Au. In our tests it moved some heavy elements' by next to nothing, and Bi's in Bi₂Se₃ by over half.", "The remaining notes are on the crystal's structure and ground state.", "A crystal with this formula and space group has been made, but this one began from another, predicted structure, and needn't have the same arrangement of atoms.", "A real form can lie above another if it is made at high pressure or temperature. DFT can also misrank two forms, as r²SCAN puts rutile above anatase, and hcp Co above bcc.", "In our tests on compounds of Rh, Ir, Pd, Pt or Au with oxygen or a halogen, the gap in r²SCAN+rVV10 was typically 30 to 50% narrower than HSE06's, which may itself be too wide."], "caution": "The crystal's structure or ground state is in some doubt; see the notes after the results.", "values": {"sites": {"Ca": {"Vzz_1e21_V_per_m2": -0.59, "asymmetry": 0.0, "isotope": "43Ca", "quadrupole_coupling_size_MHz": 0.582, "highest_NQR_line_MHz": 0.125}, "Au": {"Vzz_1e21_V_per_m2": -13.1, "asymmetry": 0.06, "Vzz_axis": "along c (towards a neighbouring F)", "isotope": "197Au", "quadrupole_coupling_size_MHz": 173, "highest_NQR_line_MHz": 86.8}, "F1": {"Vzz_1e21_V_per_m2": 27.2, "asymmetry": 0.17}, "F2": {"Vzz_1e21_V_per_m2": 32.7, "asymmetry": 0.0}, "F3": {"Vzz_1e21_V_per_m2": 27.6, "asymmetry": 0.15}}}, "structure": {"cell": {"a": 6.014, "c": 6.465}, "sites": [["Ca", "1a", 0, 0, 0], ["Au", "2g", 0, 0.5, 0.2391], ["F", "2g", 0, 0.5, -0.0564], ["F", "2g", 0, 0.5, 0.5316], ["F", "8l", 0.2579, 0.2066, 0.7718]], "relaxed_in": "r²SCAN+rVV10", "starting_structure": "a calculated one from the Open Quantum Materials Database"}, "ground_state": {"method": "r²SCAN+rVV10", "program": "dft", "energy_above_hull_meV_per_atom": 34, "magnetic_order": "none"}, "notes_on_the_results": {"notes": ["By Löwdin's projections in the DFT code, Au's d orbitals hold 8.25 electrons, and dxy + dx²−y² − (dxz + dyz)/2 − dz² is −0.03, with z along the axis of Vzz. These counts move charge from anions to cations, so they compare only between sites with like neighbours, and to about 0.03 electron. A positive imbalance makes Vzz more positive, but uneven p orbitals, which aren't counted, often outweigh it.", "The gradient at Au is less sure than the known error says. Those of linear gold(I) were 11 to 38% too small, and those of square-planar gold(III) up to 1.9 mm/s off, most of all where the measured one is near zero.", "The remaining notes are on the crystal's structure and ground state.", "The crystal's relaxation moved far from the starting structure.", "The crystal lies 34 meV per atom above another structure of this formula, one built by analogy in space group C2."]}, "run_times": {"this_property": ["r²SCAN+rVV10 single point with electric field gradients (15 atoms, 144 k-points): 25 s on 4 vCPUs (Intel Xeon).", "r²SCAN+rVV10 single point (15 atoms, 144 k-points): 22 s on 4 vCPUs (AMD EPYC).", "Together these used 3.1 vCPU-minutes."]}}